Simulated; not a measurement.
{"formula": "BaSrPdO3", "space_group": "C2/m", "property": "electric field gradients and quadrupole couplings", "method": {"name": "r²SCAN", "program": "dft", "known_error": "In our tests on 74 crystals, 83 quadrupole couplings of various elements lay typically 10% from the measured ones, and within 25% four times in five, though small ones can be far off."}, "notes": ["The gradients are for atoms at rest. Vzz is the tensor's principal value of largest size. A coupling is the size of eQVzz/h, for the isotope's tabulated quadrupole moment Q (Stone, IAEA, INDC(NDS)-0833, 2021). A site's number counts its element's sites in the structure's order."], "caution": "Some of these results are doubtful; see the notes after them.", "values": {"sites": {"Ba": {"Vzz_1e21_V_per_m2": -6.69, "asymmetry": 0.44, "isotope": "137Ba", "quadrupole_coupling_size_MHz": 38.2, "highest_NQR_line_MHz": 19.7}, "Sr": {"Vzz_1e21_V_per_m2": -1.78, "asymmetry": 0.99, "isotope": "87Sr", "quadrupole_coupling_size_MHz": 13.1, "highest_NQR_line_MHz": 2.0}, "Pd": {"Vzz_1e21_V_per_m2": null}, "O1": {"Vzz_1e21_V_per_m2": 15.6, "asymmetry": 0.25, "Vzz_axis": "along b (towards a neighbouring Pd)", "isotope": "17O", "quadrupole_coupling_size_MHz": 9.66, "highest_NQR_line_MHz": 2.86}, "O2": {"Vzz_1e21_V_per_m2": 9.64, "asymmetry": 0.13, "Vzz_axis": "towards a neighbouring Pd", "isotope": "17O", "quadrupole_coupling_size_MHz": 5.97, "highest_NQR_line_MHz": 1.78}, "O3": {"Vzz_1e21_V_per_m2": 9.35, "asymmetry": 0.1, "Vzz_axis": "towards a neighbouring Pd", "isotope": "17O", "quadrupole_coupling_size_MHz": 5.79, "highest_NQR_line_MHz": 1.73}}}, "structure": {"cell": {"a": 13.551, "b": 4.036, "c": 7.42, "beta": 105.82}, "sites": [["Ba", "4i", 0.1448, 0, 0.0749], ["Sr", "4i", 0.1473, 0, 0.5712], ["Pd", "4i", 0.4994, 0, 0.7402], ["O", "4i", 0.0005, 0, 0.7221], ["O", "4i", 0.3412, 0, 0.6598], ["O", "4i", 0.3433, 0, 0.1838]], "relaxed_in": "r²SCAN", "starting_structure": "a calculated one from the Alexandria database"}, "ground_state": {"method": "r²SCAN", "program": "dft", "energy_above_hull_meV_per_atom": 3, "magnetic_order": "none"}, "notes_on_the_results": {"notes": ["In 10²¹ V/m², Vzz comes out as −6.88 (asymmetry 0.72) at Pd. That isn't given as a value, since it's what is left of large parts that cancel, on which our codes have disagreed.", "By Löwdin's projections, O1's p orbital along the axis of Vzz holds 1.43 electrons, and the two across it 1.77 each on average; O2's p orbital along the axis of Vzz holds 1.50 electrons, and the two across it 1.73 each on average; O3's p orbital along the axis of Vzz holds 1.49 electrons, and the two across it 1.73 each on average. These counts move charge from anions to cations, so they compare only between sites with like neighbours, and to about 0.03 electron. In our tests such counts followed large changes of a gradient, but not always those of about 10%.", "Where the asymmetry is near 1, Vzz's sign and axis say little.", "The remaining notes are on the crystal's structure and ground state.", "In our tests on compounds of Rh, Ir, Pd, Pt or Au with oxygen or a halogen, so narrow a gap in r²SCAN was typically 45 to 65% narrower than HSE06's, which may itself be too wide."]}, "run_times": {"this_property": ["r²SCAN single point with electric field gradients (12 atoms, 200 k-points): 17 s on 4 vCPUs (AMD EPYC).", "r²SCAN single point (12 atoms, 200 k-points): 26 s on 4 vCPUs (AMD EPYC).", "Together these used 2.9 vCPU-minutes."]}}